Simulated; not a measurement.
{"formula": "BiNiO3", "space_group": "P-1", "property": "relaxed structure and formation energy", "method": {"name": "r²SCAN+U (U = 2.4 eV on Ni)", "program": "dft", "known_error": "On oxides and halides with a U in our tests, it missed measured formation enthalpies by 0.03 eV per atom and volumes by 1% on average. Its competing phases and elements may have used any of our builds. Put on one zero, their energies agreed within 0.13 meV per atom in nine of ten, but about one magnetic run in fifty ended in another state."}, "notes": ["A learned potential took the relaxation's first steps, and DFT finished it. No distortion of lower symmetry was looked for, except any that an order of spins or orbitals brings, so the crystal may be unstable against one.", "The values with spin–orbit coupling rest on a further run, with no atom moved and the spins started along c. All the others leave it out. In our tests on four compounds of Pb, formation energies lay 0.12 eV per atom below measured enthalpies on average without the coupling, and 0.03 below with it.", "The hull is built from a list of measured and predicted phases of these elements, in the same method. Most of those were relaxed by a learned potential and then loosely by DFT, which in a few left the potential's cell as it was.", "The energies of the metals with a U, and of O₂, F₂ and Cl₂, each have a shift that is fitted to measured formation enthalpies.", "A label such as Bi1 counts that element's sites, in the structure's order.", "The measured crystal that matches it was made under high pressure, and may be only metastable at normal pressure.", "The formation energy is relative to rhombohedral Bi, Ni's fitted energy and O₂'s fitted energy.", "In our tests on oxides of divalent Mn or Ni, the gap in r²SCAN with a U was mostly too narrow, by up to 1.8 eV.", "r²SCAN+U can choose the wrong magnetic order, or give one to a crystal that really has none."], "values": {"formation_energy_eV_per_atom": -1.187, "energy_above_hull_meV_per_atom": 26, "band_gap_eV": 0.89, "gap_is_direct": false, "least_direct_gap_eV": 1.09, "density_g_per_cm3": 8.87, "volume_Å3_per_atom": 11.82, "magnetic_order": "ferrimagnetic", "kind_of_order_is_decided_in_this_method": true, "net_moment_μB_per_formula_unit": 0.0, "formation_energy_with_spin_orbit_eV_per_atom": -1.094, "band_gap_with_spin_orbit_eV": 0.9, "dimensions_of_bonding": 3, "is_polar": false, "nearest_neighbours_Å": {"Ni–O": 2.02, "Bi–O": 2.08}, "neighbours": {"Bi1": "7 O at 2.17 to 2.79 Å [1 more O at 3.15 Å]", "Bi2": "6 O at 2.08 to 2.36 Å", "Ni1, Ni2 and Ni4": "6 O at 2.03 to 2.12 Å [NiO₆ octahedron, angles 78 to 102°]", "Ni3": "6 O (2 at 2.02, 2 at 2.04 and 2 at 2.24 Å) [NiO₆ octahedron, uneven bonds, angles 86 to 94°]", "O1, O3 and O4": "2 Ni at 2.03 to 2.24 Å and 2 Bi (1 at 2.08 to 2.17 and 1 at 2.47 to 2.55 Å)", "O2 and O6": "2 Ni at 2.02 to 2.12 Å and 2 Bi at 2.16 to 2.36 Å", "O5": "2 Ni at 2.06 and 2.11 Å and 3 Bi (1 at 2.17, 1 at 2.36 and 1 at 2.79 Å)"}, "shortest_distances_of_other_pairs_Å": {"Bi–Ni": 2.98, "Bi–Bi": 3.54, "Ni–Ni": 3.86}, "lowest_mixture_of_other_formulas": [{"formula": "Ni7O8", "space_group": "Fm-3m", "share_of_atoms": 0.429, "formation_energy_eV_per_atom": -1.166, "structure_is_from": "our own calculations"}, {"formula": "Bi4O7", "space_group": "P-1", "share_of_atoms": 0.314, "formation_energy_eV_per_atom": -1.291, "structure_is_from": "the Materials Project"}, {"formula": "BiO2", "space_group": "C2/c", "share_of_atoms": 0.257, "formation_energy_eV_per_atom": -1.199, "structure_is_from": "the Materials Project"}], "energy_above_that_mixture_meV_per_atom": 26}, "measured": ["Measured at an unlisted temperature: a = 5.385 Å, b = 5.650 Å, c = 7.708 Å, α = 91.95°, β = 89.81° and γ = 91.54° (Ishiwata et al., Journal of Materials Chemistry 12, 3733, 2002; COD 7222310). That crystal was made under high pressure. The relaxed volume is 0.9% larger. In the measured cell, the relaxed fractional coordinates put every atom within 0.21 Å of its measured place.", "The measured magnetic order is antiferromagnetic, on a polycrystal (quoted by Wadati et al., arXiv:cond-mat/0505646, 2005).", "A real order can be non-collinear, or repeat over a longer distance than any of the few arrangements that are calculated.", "Measured: band gap 1.1 eV (triclinic distorted perovskite, powder, soft X-ray emission and absorption)."], "structure": {"cell": {"a": 5.403, "b": 5.666, "c": 7.734, "alpha": 92.12, "beta": 90.05, "gamma": 91.71}, "sites": [["Bi", "2i", 0.0087, 0.5548, 0.2311], ["Bi", "2i", 0.4891, 0.0594, 0.2773], ["Ni", "1a", 0, 0, 0], ["Ni", "1b", 0, 0, 0.5], ["Ni", "1e", 0.5, 0.5, 0], ["Ni", "1h", 0.5, 0.5, 0.5], ["O", "2i", 0.1434, 0.0349, 0.7494], ["O", "2i", 0.1659, 0.328, 0.0306], ["O", "2i", 0.2151, 0.2699, 0.4128], ["O", "2i", 0.317, 0.8342, 0.0859], ["O", "2i", 0.3281, 0.8126, 0.4565], ["O", "2i", 0.3933, 0.5781, 0.7589]], "relaxed_in": "r²SCAN+U (U = 2.4 eV on Ni)", "before_relaxation": {"source": "a calculated one from the Open Quantum Materials Database", "space_group": "Pnma", "cell": {"a": 5.671, "b": 7.666, "c": 5.33}, "sites": [["Bi", "4c", 0.0662, 0.25, 0.4816], ["Ni", "4a", 0, 0, 0], ["O", "4c", 0.4455, 0.25, 0.629], ["O", "8d", 0.1869, 0.5601, 0.6824]]}}, "notes_on_the_results": {"notes": ["The crystal's relaxation began in space group Pnma with 20 atoms in the primitive cell, and didn't keep that symmetry.", "Through its 7 O, Bi1 shares a face with 1 Ni, edges with 2 Bi and 4 Ni, and corners with 4 Bi and 3 Ni. Through its 6 O, Bi2 shares a face with 1 Ni, edges with 2 Bi and 2 Ni, and corners with 4 Bi (Bi–O–Bi 114 to 158°) and 5 Ni. Through its 6 O, each Ni shares faces with 0 to 2 Bi, edges with 0 to 6 Bi, and corners with 2 to 6 Bi and 6 Ni (Ni–O–Ni 133 to 144°).", "Another structure of this formula, one from the Materials Project in space group P2_1/m, lies 7 meV per atom above the crystal.", "Its opposed Ni moments are equal, as in an antiferromagnet, and it counts as ferrimagnetic only because no symmetry relates their sites.", "Occupations of the d shells' natural orbitals, out of 1 for each spin, with U = 2.4 eV on Ni: Ni1, majority 1.00 × 3, 0.99 × 2 and minority 1.00, 0.99 × 2, 0.16, 0.15; Ni3, majority 1.00 × 3, 0.99 × 2 and minority 1.00, 0.99 × 2, 0.18, 0.13; Ni4, majority 1.00 × 2, 0.99 × 3 and minority 1.00, 0.99, 0.98, 0.17, 0.15; Ni2, majority 1.00 × 2, 0.99 × 2, 0.98 and minority 1.00, 0.98 × 2, 0.18, 0.16.", "The band gap is indirect, from the zone-boundary point k = (0.5, −0.5, 0.5) to the zone-boundary point k = (0.5, 0, 0). Both edges of the gap belong to the spin of the positive moments. The least direct gap within one spin lies at a point near k = (0.05, 0.44, −0.24). Here k is in the reciprocal axes of the conventional cell."]}, "run_times": {"relaxation_and_ground_state": ["The learned potential PET-OMat, first guess at the structure, which DFT may not use (20 atoms): 8 s on 4 vCPUs (Intel Xeon).", "r²SCAN+U single point, 10 runs (20 atoms): from 13 s (90 k-points, light settings) to 34 s (96 k-points, spin-polarised, light settings) on 4 vCPUs (AMD EPYC), summing to 4.5 min.", "r²SCAN+U single point, 35 runs (spin-polarised): from 11 s (20 atoms, 90 k-points, light settings) to 2.1 min (40 atoms, 196 k-points) on 16 vCPUs (AMD EPYC), summing to 15 min.", "r²SCAN+U search for the lowest filling of the orbitals (20 atoms, 18 k-points, spin-polarised, light settings): 55 s on 4 vCPUs (AMD EPYC).", "r²SCAN+U relaxation, 8 runs (spin-polarised): from 37 s (20 atoms, 80 k-points, 7 steps) to 3.2 min (20 atoms, 180 k-points, 14 steps) on 16 vCPUs, summing to 11 min.", "r²SCAN+U single point with band energies, 4 runs (20 atoms, spin-polarised): from 22 s (60 k-points, bands at 20 k-points) to 61 s (168 k-points, bands at 277 k-points) on 16 vCPUs (AMD EPYC), summing to 2.6 min.", "r²SCAN+U+SOC single point with band energies (20 atoms, 60 k-points, bands at 20 k-points): 52 s on 16 vCPUs (AMD EPYC).", "Together these used 8.3 vCPU-hours."]}}